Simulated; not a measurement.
{"formula": "ZrS2", "space_group": "P-3m1", "property": "point defect", "of": {"defect": "F on S's site"}, "method": {"name": "r²SCAN+rVV10 supercell at one k-point, searched from several starting structures in PBEsol, corrected for its size, and set against HSE06's band edges", "program": "VASP 6.6.1, with our DFT code for the band edges and the permittivity, and pydefect 0.10.1 for the correction"}, "notes": ["Charges from +1 to −1 were calculated, in a supercell of 54 atoms whose images lie 11.0 Å apart. There, at one mean-value k-point, away from Γ, VASP relaxed nine defect structures with PBEsol, and then, with r²SCAN+rVV10, the best at each charge that the defect held. A relaxation stops, often at its first step in the second functional, once it is predicted to gain under 4 meV more in the first or 8 meV in the second, and that gain is counted. One that runs out of steps may have up to 50 meV left. The size correction (after Kumagai and Oba) uses a static permittivity of 6 to 43 by axis.", "Only the nearest neighbours are listed, so longer bonds may be left out.", "The remaining notes are on the crystal's structure and ground state.", "A crystal with this formula and space group has been made, but this one began from another, predicted structure, and needn't have the same arrangement of atoms.", "The gap in r²SCAN+rVV10 is typically 20 to 30% too narrow, by our tests."], "caution": "Some of these results are doubtful; see the notes after them.", "values": {"host_band_gap_eV": 1.68, "stable_charges": [1, 0], "further_charges_may_be_stable": true, "transition_levels": [{"charges": "+1/0", "above_valence_band_eV": 1.66, "below_conduction_band_eV": 0.02, "kind": "shallow donor"}], "formation_energy_with_fermi_level_at_valence_band_top_eV": {"+1": -0.52, "0": 1.14}, "formation_energy_with_fermi_level_in_mid_gap_eV": 0.32, "growth_for_these_energies": {"favours_the_defect": "most", "chemical_potentials_from_elements_at_0_K_eV": {"F": -4.41, "S": -1.3}, "in_equilibrium_with": ["solid ZrF₄ from the Materials Project", "solid Zr₅S₈ (structure by analogy)"]}}, "structure": {"cell": {"a": 3.674, "c": 5.862}, "sites": [["Zr", "1a", 0, 0, 0], ["S", "2d", "1/3", "2/3", 0.2461]], "relaxed_in": "r²SCAN+rVV10", "starting_structure": "a guess, made by putting other elements into another crystal's structure, and relaxing or resizing it with learned potentials"}, "ground_state": {"method": "r²SCAN+rVV10", "program": "our DFT code", "energy_above_hull_meV_per_atom": 0, "magnetic_order": "none"}, "notes_on_the_results": {"notes": ["Aligned by the mean electrostatic potential, HSE06's valence-band top lies 0.31 eV below r²SCAN+rVV10's, and its conduction-band bottom 0.20 eV above r²SCAN+rVV10's, whose gap is 1.17 eV with the supercell's settings. Unless it is said below, a deep level stays put while those edges move, so its depth changes by that edge's shift.", "The level (+1/0) is shallow: no deeper state of its electron was found by a search that began in PBEsol, and a hydrogen-like model with a calculated band mass of 0.69 free-electron masses binds it by roughly 0.019 eV.", "At a charge of +1, it has 3 Zr at 2.33 to 2.37 Å, where S had 3 Zr at 2.57 Å, and lies 0.7 Å off the site.", "At a charge of −1 the extra electrons spread widely from each of the search's usual starting structures that settled in PBEsol, whose conduction band lies too low. So three distorted starting structures were relaxed again at a k-point where that band lies 0.22 eV higher. None gave a settled structure with those electrons localised in the gap. A DX centre isn't ruled out.", "F₂ is taken as no richer than at 1000 K and 1 bar, and all else is at 0 K. With the Fermi level less than 0.52 eV above the valence-band top its energy is below zero, so it would form until it had pushed the Fermi level back.", "The remaining notes are on the crystal's structure and ground state.", "The crystal's relaxation began in space group P-3m1 with 9 atoms in the primitive cell, and ended within 0.03 Å of a smaller cell in that group."], "on_the_method": {"known_error": "Twenty donors' levels were 0.15 eV from measured ones on average, but the seven deeper than 0.1 eV were 0.4 off and the worst 1.4; formation energies were 0.5 eV off for Schottky and Frenkel pairs, nearly all in halides, and a like calculation of neutral oxygen vacancies was 0.8 eV off."}}, "run_times": {"this_property": ["Our DFT code, r²SCAN single point, 2 runs (3 atoms): 3 s (144 k-points) and 4 s (700 k-points) on 4 vCPUs (AMD EPYC).", "Our DFT code, r²SCAN single point with band energies, 2 runs (3 atoms, 144 k-points): 4 s (bands at 41 k-points) and 6 s (bands at 127 k-points) on 4 vCPUs (AMD EPYC).", "Our DFT code, HSE06 single point with band energies (3 atoms, 288 k-points, bands at 3 k-points): 15 s on 16 vCPUs (Intel Xeon).", "Our DFT code, r²SCAN single point with band energies (3 atoms, 288 k-points, bands at 4 k-points): 4 s on 4 vCPUs (Intel Xeon).", "Our DFT code, r²SCAN DFPT Γ-point phonons, permittivity and Born charges with their ground state (3 atoms, 288 k-points, further k-points of its own for the field's response): 17 s on 4 vCPUs (Intel Xeon).", "pydefect, finite-size charge corrections, 11 runs: 2 to 3 s each on 4 vCPUs, summing to 23 s.", "Its runs, timed or not, include those on the perfect crystal, and any on an element, but not those behind its hull of competing phases."]}}